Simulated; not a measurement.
{"film": "TiSi", "face": "TiSi(210)", "precursor": "TiCpCl3", "co_reactants": ["SiH4"], "abbreviations": {"CpH": "cyclopentadiene, C5H6", "Cp": "cyclopentadienyl, C5H5"}, "about": "A calculated cycle of thermal atomic layer deposition (ALD), in growth on one face of the film itself, so it says nothing of nucleation on another material. Its values are calculated, and use a measurement only where they say so. The precursor and the process may never have been tried, and volatility wasn't calculated. * marks an adsorbed species, (g) a gas and (s) a solid. Formulas show which atoms are joined, and no multiple bonds.", "caveat": "In rev-vdW-DF2's tests of this slab with Cl, CO and an adatom, a finer k-mesh than the energies' moved an energy of adsorption by up to 0.005 eV (0.3%), a wider cell (where the site was the same) by 0.006 eV (0.4%), and more held layers by 0.03 eV (1.6%), where the percentages are of those energies' mean size.", "series": ["Thermal ALD on TiSi(210) with SiH4, in which the metal's precursor changes", "Thermal ALD on TiSi(210) from TiCpCl3, in which the co-reactant changes", "Thermal ALD from TiCpCl3 and SiH4, in which the film or its face changes"], "conditions": "TiCpCl3 at 10 Pa for 2 s, then SiH4 at 100 Pa for 10 s, each followed by 5 s in vacuum.", "method": {"slab": "The slab was cut from the crystal at rev-vdW-DF2's lattice (a = 6.520, b = 3.632, c = 4.994 Å), and is 8.2 Å thick, with its lowest 56% of atoms held and Si outermost. In rev-vdW-DF2 it had the lowest surface energy of 38 endings of 9 low-index faces that aren't polar, each in its smallest cell, at chemical potentials midway between those of the film's equilibria with its two neighbouring solids.", "dft": "Plane-wave PAW DFT in our DFT code. Each adsorbed fragment and each step was calculated alone on a slab about 11 to 14 Å wide. Learned potentials proposed poses and paths, and rev-vdW-DF2 gave the structures and the adsorbates' harmonic vibrations. r²SCAN+rVV10, optB88-vdW and RPBE are single points on those. optB88-vdW is close kin to rev-vdW-DF2, so their agreement shows little. RPBE has no dispersion, and can leave a molecule unbound on those structures, which acts as a false barrier to its landing, so its kinetics means little for bulky precursors.", "network": "The steps were listed by rule: the loss of each ligand, the scissions of small fragments, chosen transfers of H and of ligands, and the ways to volatile products. A step outside that list may be faster. A metal complex or silane that any of our cycles doses is taken only in the pose in which it lands, even where a step makes it on the face. Some have a form that is lower by 0.2 to about 2 eV, so such a step can be far too slow. A larger ligand breaks down only by the one or two routes that a rough search with the learned potential PET-MAD found easiest, and takes H in one order. That choice matters: for one Ru precursor, adding other cycles' carbon fragments cut the growth 7 to 600 times, and the precursor's own deposition thousands of times.", "rates": "Harmonic transition-state theory, on the adsorbates' own modes less a saddle's lowest, with those under 50 cm⁻¹ raised to that, and ideal gases with their full entropy. There's no tunnelling, and equivalent paths count once. Diffusion and a molecule's landing in its adsorbed state are assumed to have no barrier. An atom joins or leaves a solid, with no barrier, as a bare adatom. On a flat face a lone one usually lies well above the solid, so the last ligand may leave more easily at a real step or island. A metal atom can also do so with one of the face's O, as at a kink, and in a further run with one halogen. Either can give etching, which may or may not be real. Where DFT's layers of a compound film's own elements, or of Al or Zn, gather into islands, atoms also pass straight between those and the solids, which can speed etching as well as growth, though a step's values are a lone adatom's. Other atoms first have to leave theirs.", "simulation": "Our own mean-field rate equations, with 15 sites a nm² and nothing fitted to measurements, ran from the clean face for up to 100 cycles. Residues can go on building up for thousands, so even a growth that isn't marked as still changing may later fall, or stop. By-products never return, one with a metal, Si or B but no C or H leaves no faster than its vapour pressure in that functional allows (where it isn't also a reactant, and the calculated solids and 100 Pa of O2 can make it up; RPBE's is often many powers of ten above the others', and can give false etching), and the face keeps its structure. In a cycle, residues stay on top and block the face, and a solid that their chemical potentials favour is only noted. The precursor was also run by itself, on the steps that all its cycles on this face share, and once more with its metal's carbides, nitrides, oxides and phosphides free to grow and one atomic layer of the film within reach. Any carbon of its own can also become graphite, with no barrier, in a third such run, and in no other. In those three its own O, and its N except on a nitride, are crowded as its other fragments are. No other solid has a surface of its own, so the model can miss the growth of an oxide that ends a real window. The cycles ended sooner only where they repeated exactly, or were very slow to integrate. Any others are marked as still changing if their deposit varied by over 5% plus 0.005 atoms a nm² in the last 30, unless they swing. A swing's mean can depend on the time steps. The metal and each calculated compound of the film's two elements can grow, with no barrier to nucleation or to mixing, though a bare metal atom reaches a compound only through its pure solid, and one atomic layer of the earlier film can react in each cycle, or in the whole of a reactant's run by itself. Many windows rest on that depth. Si or B that nothing takes up stays adsorbed, so its dose limits itself by assumption. Bare foreign adatoms that are under 1e-20 a site name no solid, unless the face also holds islands of them, or bare carbon chains.", "crowding": "A fragment's binding weakens as in DFT's layers of it, or of one with the same two or more atoms other than H, and steeply beyond the densest, which a small cell can make too sharp for a large ligand. Any other, and NH3, is raised by the layer's spreading pressure times its van der Waals footprint, and if it's volatile by at most its binding. Any attraction in DFT's layers is left out, unless single atoms gather into islands. A gas with a calculated vapour pressure counts as volatile above 1e-4 Pa, a sharp switch that can itself start or stop the growth. Only this cycle's own layers lend their curves, so another cycle on this face may crowd the same fragment differently. A molecule that may lie on top of the layer takes almost no room, so one that evaporates slowly can pile up past a layer. A metal complex's saddle is raised as its reactants are, and any other by the mean of its two sides. There are no hydrogen bonds between unlike species, so NH3 and H2O are hindered too much. In 5678 of our rev-vdW-DF2 calculations of a fragment or a saddle in a layer of another, made after this rule was chosen, the mean rise was 0.52 eV, and 0.80 eV by this rule, whose mean error was 0.50 eV (77% of the rises' mean size). 40% of those layers were of O, CO, Cl or F, and 75% on pure metals. A full layer can jam, since a step's products need their whole size in it, which can give a false lack of growth. Growth can be very sensitive to those sizes: making one residue 7% smaller cut one cycle's a hundredfold, and giving fragments that differ only in H their own sizes, in place of one, moved some onsets by over 200 K, in several functionals alike. The model also assumes that H crowds only H, that bare metal atoms crowd only each other, that a co-reactant's own O, N, halogen, Si, B, Al or Zn species crowd only each other (but for O beside a halide or oxide precursor), and that all the rest crowd each other. In DFT's layers those groups do crowd each other. The assumption stands in for a real layer's defects and for reactions on top of it, so the groups' amounts can add up to more than a real face holds. One further run has a single group. Where a layer was calculated in two cells, and its lone fragment binds more strongly in the wider one than in the narrower, that gain is left out, as is any smaller repulsion."}, "checks_against_measurements": ["This model missed our pass mark against published processes (70% of each outcome right, and temperatures within 50 K, better than guessing their median and 75% in order). So did an earlier version, whose cases guided its changes. It ran at its own doses, on flat faces, and is fitted to no case, but wasn't built blind to any. Growth counted, self-limited or not, at any temperature that the paper tried, unless one foreign solid stayed favoured. The figures are rev-vdW-DF2's. Its new cases are too few for a pass. Of 6 processes that grew the metal, it grew it in 3, but all of those are just old cases with one more dose. In 6 that grew an oxide or a nitride, it grew no metal, but nothing else either. For 7 precursors, its temperatures of decomposition were a mean 219 K from the published ones (42% of the absolute temperature; +162 K with its sign), or 120 K (23%; +40 K) if their carbon can become graphite, against 85 K for guessing their median. Many of the published ones are only upper bounds, and one is disputed. On the old cases, which are no test of the changes, it grew the metal in 19 of the 24 that did (RPBE in 4, and rev-vdW-DF2 in 2 if every adsorbate crowds every other), and wrongly in 3 of the 11 that didn't. It was off by 78 K (16%; +58 K) in 18 lowest reported temperatures of growth, against 47 K for guessing, and by 267 K (50%; +255 K) in 8 of decomposition, or 126 K (24%; +37 K) with graphite, against 86 K. Temperatures outside 50 to 650 °C count as those ends, and without graphite 9 of the 15 precursors didn't decompose below 650 °C. Most of the processes that grew the metal burn the ligands of Ru, Rh or Ir, and none confirms the model's growth from a chloride, or of a silicide or an aluminide.", "The model also missed our pass mark on published processes for Co, Cu, Ni, Pt, W and four nitrides, with no silicide or aluminide among them. They were listed beforehand, but the model was then changed after runs on closely related cycles, and a few weren't calculated. In rev-vdW-DF2 it grew the metal in 13 of 15 that did (7 if every adsorbate crowds every other, and 4 in RPBE), though two of those were only a Cu precursor's own decomposition. The count stayed at 13 until more of nitrogen's steps were added, which made it 14, but that came after these results had been seen, so the gain is no test. It grew the metal in just 2 of 12 more that had been set aside as poorer tests. It grew a conducting nitride in 2 of 10 that did, and only from 450 °C. Of 28 that gave an oxide, another nitride or nothing, it wrongly grew the conductor in 11 (4 with that crowding), and nothing in 14. With O₂ or O₃ as the only co-reactant, all 12 processes of Co, Cu, Ni and W really gave oxides, but it gave the metal in 7. It was off by a mean 122 K (23% of the absolute temperature; +89 K with its sign) in 11 lowest reported temperatures of growth, most of all on the nitrides, against 79 K for guessing their median. In 11 temperatures of decomposition, many only bounds and none on Cu or Ni, it was off by 264 K (51%; +264 K), or 135 K (26%; +84 K) with graphite, against 66 K. Those figures count as 650 °C the 2 that didn't grow below that, and the 7 that didn't decompose (1 with graphite).", "Against the tabulated enthalpies of 26 whole reactions of 12 precursors (halides, carbonyls and RuO₄), for each molecule of precursor, the mean absolute error was 1.57 eV (47% of the mean size) in rev-vdW-DF2, 1.59 (47%) in r²SCAN+rVV10, 1.94 (57%) in optB88-vdW and 1.76 (52%) in RPBE. Every one was too far uphill in every method, so the methods' spread doesn't show this error. VASP repeated three of them in all but RPBE, and was a further 0.05 to 0.36 eV uphill (2% to 13% of the error). In rev-vdW-DF2, 93 differences between them of over 0.3 eV (5.1 on average) were 15% off, and 95% had the right sign. So rev-vdW-DF2 missed our pass mark (0.5 eV and 15%). For 3 that burn two precursors' ligands, the mean absolute error was 5.53 eV (8.9% of the mean size) in rev-vdW-DF2, 4.46 (7.1%) in r²SCAN+rVV10, 5.67 (9.1%) in optB88-vdW and 4.88 (7.8%) in RPBE. So rev-vdW-DF2 missed our pass mark (the same).", "Against 15 barriers of small molecules on Ru, Rh, Ir and NiAl, derived from measurements (three are those of functionals that match molecular beams, one of them RPBE), the mean absolute error was 0.41 eV (46% of the mean size) in rev-vdW-DF2, 0.50 (55%) in r²SCAN+rVV10, 0.35 (39%) in optB88-vdW and 0.16 (18%) in RPBE. On average rev-vdW-DF2 put the 7 from the gas 0.56 eV (77%) too low, the 5 splittings on the surface 0.29 eV (31%) too low and the 3 recombinations 0.28 eV (22%) too high. In rev-vdW-DF2, 29 differences between them of over 0.2 eV (0.87 on average) were 58% off, and 86% had the right sign. So rev-vdW-DF2 missed our pass mark (0.2 eV and 25%, with differences under 50% off and 85% right in sign). RPBE met it. Trends between faces are barely tested. No measured case had a halogen, a precursor or a large ligand, or was on Mo or a silicide.", "Against 9 binding energies of H, O and small molecules on Ru, Rh and Ir, derived from measurements, the mean absolute error was 0.33 eV (29% of the mean size) in rev-vdW-DF2, 0.49 (43%) in r²SCAN+rVV10, 0.33 (29%) in optB88-vdW and 0.29 (25%) in RPBE. In rev-vdW-DF2, all of them were too strong. RPBE's error is mostly that of NH₃ and two alkanes, which it binds too weakly or not at all. In rev-vdW-DF2, 7 differences between them of over 0.2 eV (0.61 on average) were 25% off, and 100% had the right sign. So rev-vdW-DF2 missed our pass mark (0.2 eV and 25%, with differences under 50% off and 85% right in sign). Trends between faces are barely tested. No measured case had a halogen, a precursor or a large ligand, or was on Mo or a compound."], "this_network": {"fragments": 74, "steps": {"with a saddle": 96, "with no saddle on their lowest proposed path": 2, "with an estimated top": 5, "dropped, since a fragment of theirs falls apart by itself": 1}, "layers": 14}, "how_steps_are_given": "Each functional's list is the reaction energy and the barrier (electronic, in eV), and log10 of the rate constant per second at 200, 300 and 400 °C. All are for the bare face, and count from reactants that lie apart, so crowding changes them. A rate is the constant times each reactant's coverage, and a landing's is for one site at its dose's pressure. The bonds and the prefactor are rev-vdW-DF2's, and the prefactor goes with the electronic barrier at 300 °C. The lists of fastest steps rank only scissions, chosen transfers and desorption, and not additions or most other reverse steps, which may be faster.", "cycle": {"simulation": "rev-vdW-DF2's at 525 °C", "outcome": "self-limited growth, off the film's composition, with solid SiC favoured", "its last cycle's balance for each Ti atom, to two figures, without traces but with side reactions, which an endless supply of gas can make huge": "1.1 TiCpCl3(g) + 3.4 SiH4(g) → TiSi2(s) + 0.15 TiCl4(g) + 1.4 SiCl2(g) + 2.9 C2H2(g) + 6.8 H2(g)", "route": "One closed route along that cycle's net flows, for one unit of TiSi2. Others run beside it, so its net reaction needn't be the balance.", "net": {"reaction": "TiCpCl3(g) + 7/2 SiH4(g) → TiSi2(s) + 3/2 SiCl2(g) + 5/2 C2H2(g) + 7 H2(g)", "electronic energy, and free energy at 200, 300 and 400 °C with each gas at 1 bar, in eV": {"rev-vdW-DF2": [7.74, 3.12, 2.27, 1.4], "r²SCAN+rVV10": [8.8, 4.18, 3.33, 2.46], "optB88-vdW": [8.11, 3.49, 2.64, 1.77], "RPBE": [7.56, 2.94, 2.09, 1.22]}, "agreement": "The functionals agree on the sign at 300 °C, where they differ by up to 1.24 eV, or 48% of its mean size.", "by_other_methods": {"about": "Enthalpy at 298 K, partly from measurement. The gases and the solid's free atoms are in each method, in Gaussians, with rev-vdW-DF2's vibrations. The atoms condense by their elements' measured enthalpies of sublimation (CRC Handbook, 2000), and a compound forms from its elements in rev-vdW-DF2. It has no spin–orbit coupling, whose lowering of a heavy atom would put deposition further downhill. No rate or simulation uses it. Against the tabulated enthalpies of 12 reductions of gaseous halides and oxides by H₂, the mean absolute error was 0.46 eV (20% of the mean size) in ωB97M-V, 0.55 (23%) in ωB97M(2) and 0.35 (15%) in CCSD(T). So ωB97M-V missed our pass mark (0.5 eV and 15%). On the 26 reactions by which the slabs' methods were checked, the mean absolute error was 0.72 eV (21% of the mean size) in ωB97M-V, 0.85 (25%) in ωB97M(2) and 0.32 (9.4%) in CCSD(T). On the 3 that burn ligands, the mean absolute error was 1.68 eV (2.7% of the mean size) in ωB97M-V, 1.68 (2.7%) in ωB97M(2) and 0.32 (2.1%) in CCSD(T) (on the 1 that gave a value). No scored case had Rh or Ir.", "enthalpy_at_25_°C_eV": {"CCSD(T)": 6.84, "ωB97M-V": 6.49, "ωB97M(2)": 7.05}}}, "doses": [{"dose": "TiCpCl3", "sum": "TiCpCl3(g) + 7/2 Si* → TiSi2(s) + 3/2 SiCl2(g) + 5/2 C2H2(g)", "steps": [{"step": "TiCpCl3(g) → TiCpCl3*", "rev-vdW-DF2": [-2.08, 0.0, 3.7, 3.7, 3.7], "r²SCAN+rVV10": [-2.08, 0.0, 3.7, 3.7, 3.7], "optB88-vdW": [-2.16, 0.0, 3.7, 3.7, 3.7], "RPBE": [-0.28, 0.0, 0.7, 0.4, 0.2]}, {"step": "TiCpCl3* → TiCpCl2* + Cl*", "rev-vdW-DF2": [-0.51, 0.13, 11.4, 11.6, 11.8], "r²SCAN+rVV10": [-0.51, 0.12, 11.5, 11.7, 11.8], "optB88-vdW": [-0.45, 0.12, 11.5, 11.7, 11.9], "RPBE": [-0.53, 0.03, 12.5, 12.5, 12.5], "bonds_at_the_saddle": "Ti–Cl 3.17 Å", "log10_prefactor": 12.7}, {"step": "TiCpCl2* → TiCpCl* + Cl*", "rev-vdW-DF2": [0.29, 0.46, 8.0, 8.9, 9.5], "r²SCAN+rVV10": [0.32, 0.43, 8.4, 9.2, 9.8], "optB88-vdW": [0.28, 0.46, 8.1, 8.9, 9.5], "RPBE": [0.08, 0.37, 9.1, 9.7, 10.2], "bonds_at_the_saddle": "Ti–Cl 3.73 Å", "log10_prefactor": 13.0}, {"step": "TiCpCl* → Ti(Cp)* + Cl*", "rev-vdW-DF2": [0.98, 1.02, 3.0, 4.9, 6.2], "r²SCAN+rVV10": [0.9, 0.9, 4.2, 6.0, 7.1], "optB88-vdW": [0.95, 0.95, 3.8, 5.6, 6.8], "RPBE": [0.79, 0.79, 5.5, 7.0, 8.1], "bonds_at_the_saddle": "Ti–Cl 3.59 Å", "log10_prefactor": 13.8}, {"step": "Ti(Cp)* → Ti(cyclo[CCHCHCHCH])* + H*", "rev-vdW-DF2": [0.2, 1.0, 3.3, 4.9, 6.0], "r²SCAN+rVV10": [0.4, 1.09, 2.4, 4.1, 5.4], "optB88-vdW": [0.31, 1.05, 2.7, 4.4, 5.6], "RPBE": [0.62, 1.11, 2.1, 3.9, 5.2], "bonds_at_the_saddle": "C–H 1.68 Å", "log10_prefactor": 13.7}, {"step": "Ti(cyclo[CCHCHCHCH])* → Ti* + cyclo[CCHCHCHCH]*", "rev-vdW-DF2": [1.26, 1.66, -5.1, -2.0, 0.2], "r²SCAN+rVV10": [1.23, 1.6, -4.5, -1.5, 0.6], "optB88-vdW": [1.22, 1.61, -4.6, -1.6, 0.5], "RPBE": [1.35, 1.77, -6.2, -2.9, -0.6], "bonds_at_the_saddle": "Ti–C 2.85 Å", "log10_prefactor": 12.6}, {"step": "cyclo[CCHCHCHCH]* → CHCHCHCHC*", "rev-vdW-DF2": [0.34, 1.72, -4.0, -0.9, 1.2], "r²SCAN+rVV10": [0.31, 1.78, -4.6, -1.4, 0.8], "optB88-vdW": [0.35, 1.73, -4.1, -1.0, 1.2], "RPBE": [0.53, 1.82, -5.0, -1.8, 0.5], "bonds_at_the_saddle": "C–C 2.02 Å", "log10_prefactor": 14.2}, {"step": "CHCHCHCHC* → CHCHCHC* + CH*", "rev-vdW-DF2": [0.0, 1.21, 1.0, 3.2, 4.7], "r²SCAN+rVV10": [-0.05, 1.23, 0.8, 3.0, 4.5], "optB88-vdW": [0.01, 1.23, 0.8, 2.9, 4.5], "RPBE": [0.06, 1.28, 0.2, 2.5, 4.1], "bonds_at_the_saddle": "C–C 2.21 Å", "log10_prefactor": 13.8}, {"step": "CHCHCHC* → CHCHC* + CH*", "rev-vdW-DF2": [0.58, 1.67, -3.8, -0.8, 1.3], "r²SCAN+rVV10": [0.54, 1.78, -5.0, -1.8, 0.5], "optB88-vdW": [0.54, 1.62, -3.3, -0.4, 1.7], "RPBE": [0.61, 1.73, -4.4, -1.3, 0.9], "bonds_at_the_saddle": "C–C 2.14 Å", "log10_prefactor": 13.9}, {"step": "CHCHC* → CHC* + CH*", "rev-vdW-DF2": [0.64, 1.4, -0.9, 1.6, 3.3], "r²SCAN+rVV10": [0.58, 1.43, -1.3, 1.3, 3.1], "optB88-vdW": [0.61, 1.38, -0.8, 1.7, 3.4], "RPBE": [0.66, 1.38, -0.8, 1.7, 3.4], "bonds_at_the_saddle": "C–C 2.10 Å", "log10_prefactor": 13.9}, {"step": "Cl* + Si* → SiCl*", "times": "3/2", "rev-vdW-DF2": [0.25, 0.37, 8.4, 9.1, 9.6], "r²SCAN+rVV10": [0.33, 0.5, 7.1, 8.0, 8.7], "optB88-vdW": [0.25, 0.39, 8.2, 9.0, 9.5], "RPBE": [0.32, 0.49, 7.2, 8.1, 8.7], "bonds_at_the_saddle": "Si–Cl 2.63 Å", "log10_prefactor": 12.4}, {"step": "SiCl* + Cl* → SiCl2*", "times": "3/2", "rev-vdW-DF2": [0.0, 0.14, 11.1, 11.4, 11.6], "r²SCAN+rVV10": [-0.02, 0.21, 10.4, 10.8, 11.1], "optB88-vdW": [0.06, 0.17, 10.8, 11.2, 11.4], "RPBE": [0.08, 0.26, 9.9, 10.4, 10.7], "bonds_at_the_saddle": "Cl–Si 2.88 Å", "log10_prefactor": 12.7}, {"step": "SiCl2* → SiCl2(g)", "times": "3/2", "rev-vdW-DF2": [2.48, 2.48, -8.4, -4.0, -1.0], "r²SCAN+rVV10": [2.62, 2.62, -10.0, -5.3, -2.1], "optB88-vdW": [2.42, 2.42, -7.8, -3.5, -0.5], "RPBE": [1.47, 1.47, 2.3, 4.8, 6.5], "log10_prefactor": 17.7}, {"step": "Ti* → Ti(s)", "reaction_energy_eV": {"rev-vdW-DF2": -1.12, "r²SCAN+rVV10": -0.99, "optB88-vdW": -1.12, "RPBE": -1.08}}, {"step": "1/2 Ti(s) + Si* → 1/2 TiSi2(s)", "times": "2", "reaction_energy_eV": {"rev-vdW-DF2": -1.04, "r²SCAN+rVV10": -1.15, "optB88-vdW": -0.98, "RPBE": -1.05}}, {"step": "CHC* → C2* + H*", "times": "3/2", "rev-vdW-DF2": [0.46, 1.13, 2.4, 4.3, 5.6], "r²SCAN+rVV10": [0.48, 1.2, 1.7, 3.7, 5.1], "optB88-vdW": [0.48, 1.19, 1.8, 3.8, 5.2], "RPBE": [0.57, 1.21, 1.5, 3.5, 5.0], "bonds_at_the_saddle": "C–H 1.52 Å", "log10_prefactor": 14.2}, {"step": "C2* → 2 C*", "times": "3/2", "note": "Its top isn't a converged saddle, but is held where a learned potential's was.", "rev-vdW-DF2": [0.84, 1.54, -2.5, 0.3, 2.2], "r²SCAN+rVV10": [1.05, 1.76, -4.9, -1.7, 0.6], "optB88-vdW": [0.7, 1.42, -1.2, 1.3, 3.1], "RPBE": [1.04, 1.62, -3.4, -0.4, 1.6], "log10_prefactor": 13.8}, {"step": "CH* + C* → CHC*", "times": "3", "rev-vdW-DF2": [-0.58, 0.5, 8.0, 8.8, 9.5], "r²SCAN+rVV10": [-0.63, 0.67, 6.1, 7.3, 8.2], "optB88-vdW": [-0.47, 0.52, 7.8, 8.7, 9.3], "RPBE": [-0.68, 0.53, 7.6, 8.5, 9.2], "bonds_at_the_saddle": "C–C 2.27 Å", "log10_prefactor": 13.2}, {"step": "CHC* + H* → C2H2*", "times": "5/2", "rev-vdW-DF2": [-0.61, 0.74, 5.6, 7.0, 7.9], "r²SCAN+rVV10": [-0.65, 0.8, 5.0, 6.4, 7.5], "optB88-vdW": [-0.61, 0.77, 5.3, 6.7, 7.7], "RPBE": [-0.71, 0.69, 6.2, 7.4, 8.3], "bonds_at_the_saddle": "C–H 1.56 Å", "log10_prefactor": 13.5}, {"step": "C2H2* → C2H2(g)", "times": "5/2", "rev-vdW-DF2": [2.58, 2.58, -9.7, -5.0, -1.7], "r²SCAN+rVV10": [2.73, 2.73, -11.3, -6.3, -2.9], "optB88-vdW": [2.46, 2.46, -8.4, -4.0, -0.8], "RPBE": [1.79, 1.79, -1.3, 1.9, 4.2], "log10_prefactor": 17.7}]}, {"dose": "SiH4", "sum": "7/2 SiH4(g) → 7 H2(g) + 7/2 Si*", "steps": [{"step": "SiH4(g) → SiH4*", "times": "7/2", "rev-vdW-DF2": [-1.13, 0.0, 5.2, 5.1, 5.1], "r²SCAN+rVV10": [-1.2, 0.0, 5.2, 5.1, 5.1], "optB88-vdW": [-1.04, 0.0, 5.2, 5.1, 5.1], "RPBE": [-0.48, 0.0, 5.2, 5.1, 5.1]}, {"step": "SiH4* → SiH3* + H*", "times": "7/2", "rev-vdW-DF2": [-0.07, 0.27, 11.2, 11.6, 11.9], "r²SCAN+rVV10": [-0.09, 0.32, 10.7, 11.2, 11.5], "optB88-vdW": [-0.02, 0.3, 10.9, 11.4, 11.7], "RPBE": [0.03, 0.3, 11.0, 11.4, 11.7], "bonds_at_the_saddle": "Si–H 2.15 Å", "log10_prefactor": 14.0}, {"step": "SiH3* → SiH2* + H*", "times": "7/2", "rev-vdW-DF2": [0.07, 0.23, 11.3, 11.6, 11.9], "r²SCAN+rVV10": [0.11, 0.27, 10.8, 11.2, 11.6], "optB88-vdW": [0.09, 0.26, 10.9, 11.3, 11.6], "RPBE": [0.13, 0.25, 11.0, 11.4, 11.7], "bonds_at_the_saddle": "Si–H 1.98 Å", "log10_prefactor": 13.6}, {"step": "SiH2* → SiH* + H*", "times": "7/2", "rev-vdW-DF2": [0.24, 0.61, 7.6, 8.7, 9.4], "r²SCAN+rVV10": [0.31, 0.66, 7.2, 8.3, 9.1], "optB88-vdW": [0.26, 0.64, 7.3, 8.4, 9.2], "RPBE": [0.34, 0.63, 7.5, 8.6, 9.3], "bonds_at_the_saddle": "Si–H 2.12 Å", "log10_prefactor": 14.1}, {"step": "SiH* → Si* + H*", "times": "7/2", "rev-vdW-DF2": [-0.08, 0.28, 10.8, 11.2, 11.5], "r²SCAN+rVV10": [-0.12, 0.32, 10.4, 10.9, 11.3], "optB88-vdW": [-0.01, 0.36, 9.9, 10.5, 10.9], "RPBE": [-0.06, 0.32, 10.3, 10.8, 11.2], "bonds_at_the_saddle": "Si–H 2.03 Å", "log10_prefactor": 13.7}, {"step": "2 H* → H2*", "times": "7", "rev-vdW-DF2": [0.11, 0.74, 6.3, 7.6, 8.5], "r²SCAN+rVV10": [0.14, 0.79, 5.8, 7.2, 8.2], "optB88-vdW": [0.07, 0.74, 6.3, 7.6, 8.6], "RPBE": [-0.01, 0.69, 6.8, 8.0, 8.9], "bonds_at_the_saddle": "H–H 1.36 Å", "log10_prefactor": 14.1}, {"step": "H2* → H2(g)", "times": "7", "rev-vdW-DF2": [0.38, 0.38, 11.3, 11.9, 12.2], "r²SCAN+rVV10": [0.42, 0.42, 10.9, 11.5, 12.0], "optB88-vdW": [0.36, 0.36, 11.6, 12.1, 12.4], "RPBE": [0.17, 0.17, 13.0, 13.1, 13.1], "log10_prefactor": 15.2}]}]}, "competing_reactions": {"fastest_steps_of_each_reactant_and_ligand": {"TiCpCl3*": [{"step": "TiCpCl3* → TiCpCl2* + Cl*", "values": "as above"}, {"step": "TiCpCl3* + SiH3* → TiCpCl2* + SiH3Cl*", "rev-vdW-DF2": [-0.3, 0.23, 9.9, 10.3, 10.6], "r²SCAN+rVV10": [-0.27, 0.25, 9.7, 10.1, 10.5], "optB88-vdW": [-0.18, 0.26, 9.6, 10.1, 10.4], "RPBE": [-0.24, 0.24, 9.9, 10.3, 10.6], "bonds_at_the_saddle": "Ti–Cl 3.62 Å, Cl–Si 2.77 Å", "log10_prefactor": 12.4}, {"step": "TiCpCl3* + Si* → TiCpCl2* + SiCl*", "note": "Its top is the highest of several saddles.", "rev-vdW-DF2": [-0.27, 0.59, 6.0, 7.1, 7.9], "r²SCAN+rVV10": [-0.18, 0.65, 5.4, 6.6, 7.5], "optB88-vdW": [-0.21, 0.63, 5.6, 6.8, 7.6], "RPBE": [-0.2, 0.55, 6.5, 7.5, 8.2], "bonds_at_the_saddle": "Ti–Cl 2.98 Å, Cl–Si 2.25 Å", "log10_prefactor": 12.3}, {"step": "TiCpCl3* → TiCpCl3(g)", "rev-vdW-DF2": [2.08, 2.08, -3.1, 0.6, 3.1], "r²SCAN+rVV10": [2.08, 2.08, -3.1, 0.5, 3.1], "optB88-vdW": [2.16, 2.16, -4.0, -0.1, 2.5], "RPBE": [0.28, 0.28, 13.0, 13.1, 13.1], "log10_prefactor": 18.9}], "SiH4*": [{"step": "SiH4* → SiH3* + H*", "values": "as above"}, {"step": "SiH4* → SiH4(g)", "rev-vdW-DF2": [1.13, 1.13, 4.7, 6.7, 8.1], "r²SCAN+rVV10": [1.2, 1.2, 4.1, 6.2, 7.6], "optB88-vdW": [1.04, 1.04, 5.8, 7.6, 8.8], "RPBE": [0.48, 0.48, 11.7, 12.5, 13.0], "log10_prefactor": 16.7}, {"step": "SiH4* + Cl* → SiH3* + HCl*", "note": "Its top isn't a converged saddle, but is held where a learned potential's was.", "rev-vdW-DF2": [1.17, 0.2, 2.7, 4.5], "r²SCAN+rVV10": [1.17, 1.4, -0.5, 2.2, 4.1], "optB88-vdW": [1.27, 1.39, -0.3, 2.3, 4.2], "RPBE": [1.15, 1.3, 0.6, 3.1, 4.8], "log10_prefactor": 14.5}], "(Cp)*": [{"step": "(Cp)* → cyclo[CCHCHCHCH]* + H*", "rev-vdW-DF2": [-0.05, 1.41, -0.4, 1.9, 3.5], "r²SCAN+rVV10": [-0.07, 1.51, -1.5, 1.0, 2.7], "optB88-vdW": [0.05, 1.56, -2.0, 0.5, 2.4], "RPBE": [0.29, 1.73, -3.8, -0.9, 1.1], "bonds_at_the_saddle": "C–H 1.61 Å", "log10_prefactor": 14.3}]}, "the_precursor_alone": {"about": "One dose and purge of the precursor on the clean face at 400 °C, in rev-vdW-DF2's simulation.", "gases_given_off_less_taken_up_per_nm2": {"TiCpCl3(g)": -3.3, "TiCl4(g)": 2.5, "H2(g)": 2.3, "C2H2(g)": 0.13, "HCl(g)": 0.028}, "left_on_each_nm2": {"CHCHCHC*": 3.2, "CHCHC*": 0.77, "C2*": 0.32, "Si*": 0.13, "Ti(cyclo[CCHCHCHCH])*": 0.11}, "one_of_its_routes": "TiSi(s) + TiCpCl3(g) → 1/4 Ti5Si4(s) + 3/4 TiCl4(g) + CHCHCHC* + 1/3 CHCHC* + 2/3 H2(g)", "steps": [{"step": "TiCpCl3(g) → TiCpCl3*", "values": "as above"}, {"step": "TiCpCl3* → TiCpCl2* + Cl*", "times": "1/4", "values": "as above"}, {"step": "TiCpCl3* → Ti(cyclo[CCHCHCHCH])Cl3* + H*", "times": "3/4", "rev-vdW-DF2": [-0.32, 1.13, 2.3, 4.2, 5.5], "r²SCAN+rVV10": [-0.22, 1.12, 2.5, 4.3, 5.6], "optB88-vdW": [-0.17, 1.18, 1.8, 3.7, 5.1], "RPBE": [0.26, 1.19, 1.7, 3.6, 5.0], "bonds_at_the_saddle": "C–H 1.63 Å", "log10_prefactor": 14.1}, {"step": "Ti(cyclo[CCHCHCHCH])Cl3* → TiCl3* + cyclo[CCHCHCHCH]*", "times": "3/4", "rev-vdW-DF2": [-0.08, 0.18, 10.9, 11.3, 11.5], "r²SCAN+rVV10": [-0.13, 0.18, 11.0, 11.4, 11.6], "optB88-vdW": [-0.07, 0.15, 11.3, 11.6, 11.8], "RPBE": [-0.3, 0.02, 12.7, 12.7, 12.8], "bonds_at_the_saddle": "Ti–C 3.80 Å", "log10_prefactor": 12.9}, {"step": "TiCpCl2* → TiCpCl* + Cl*", "times": "1/4", "values": "as above"}, {"step": "TiCpCl* → Ti(Cp)* + Cl*", "times": "1/4", "values": "as above"}, {"step": "Ti(Cp)* → Ti(cyclo[CCHCHCHCH])* + H*", "times": "1/4", "values": "as above"}, {"step": "Ti(cyclo[CCHCHCHCH])* → Ti* + cyclo[CCHCHCHCH]*", "times": "1/4", "values": "as above"}, {"step": "cyclo[CCHCHCHCH]* → CHCHCHCHC*", "values": "as above"}, {"step": "CHCHCHCHC* → CHCHCHC* + CH*", "values": "as above"}, {"step": "TiCl3* + Cl* → TiCl4*", "times": "3/4", "rev-vdW-DF2": [0.14, 0.43, 7.5, 8.3, 8.9], "r²SCAN+rVV10": [0.16, 0.44, 7.4, 8.2, 8.8], "optB88-vdW": [0.16, 0.42, 7.6, 8.4, 8.9], "RPBE": [0.27, 0.58, 5.9, 7.0, 7.7], "bonds_at_the_saddle": "Ti–Cl 2.88 Å", "log10_prefactor": 12.1}, {"step": "TiCl4* → TiCl4(g)", "times": "3/4", "rev-vdW-DF2": [2.41, 2.41, -7.5, -3.2, -0.2], "r²SCAN+rVV10": [2.46, 2.46, -8.0, -3.6, -0.6], "optB88-vdW": [2.43, 2.43, -7.7, -3.4, -0.4], "RPBE": [0.79, 0.79, 9.8, 11.0, 11.9], "log10_prefactor": 18.0}, {"step": "CH* → C* + H*", "times": "1/3", "rev-vdW-DF2": [0.73, 1.45, -1.3, 1.2, 3.0], "r²SCAN+rVV10": [0.9, 1.58, -2.7, 0.0, 2.0], "optB88-vdW": [0.7, 1.51, -1.9, 0.7, 2.6], "RPBE": [0.94, 1.52, -2.1, 0.6, 2.4], "bonds_at_the_saddle": "C–H 1.68 Å", "log10_prefactor": 14.0}, {"step": "CH* + C* → CHC*", "times": "1/3", "values": "as above"}, {"step": "CHC* + CH* → CHCHC*", "times": "1/3", "rev-vdW-DF2": [-0.64, 0.76, 4.7, 6.1, 7.1], "r²SCAN+rVV10": [-0.58, 0.85, 3.7, 5.3, 6.4], "optB88-vdW": [-0.61, 0.78, 4.5, 6.0, 7.0], "RPBE": [-0.66, 0.73, 5.1, 6.4, 7.4], "bonds_at_the_saddle": "C–C 2.10 Å", "log10_prefactor": 12.8}, {"step": "2 H* → H2*", "times": "2/3", "values": "as above"}, {"step": "H2* → H2(g)", "times": "2/3", "values": "as above"}, {"step": "Ti* → Ti(s)", "times": "1/4", "values": "as above"}, {"step": "5 TiSi(s) → Ti5Si4(s) + Si*", "times": "1/5", "reaction_energy_eV": {"rev-vdW-DF2": 0.77, "r²SCAN+rVV10": 0.93, "optB88-vdW": 0.72, "RPBE": 0.78}}, {"step": "1/2 Ti(s) + Si* → 1/2 TiSi2(s)", "times": "1/2", "values": "as above"}, {"step": "5/6 TiSi2(s) → 1/6 Ti5Si4(s) + Si*", "times": "3/10", "reaction_energy_eV": {"rev-vdW-DF2": 0.4, "r²SCAN+rVV10": 0.43, "optB88-vdW": 0.32, "RPBE": 0.41}}]}, "by_thermodynamics": {"about": "Each reactant's most favourable overall reaction by itself or with the film, whatever its rate, among the calculated solids and this network's gases, by rev-vdW-DF2's free energy at 300 °C.", "TiCpCl3": {"reaction": "19/2 TiSi(s) + TiCpCl3(g) → 19/4 TiSi2(s) + 5 TiC(s) + 3/4 TiCl4(g) + 5/2 H2(g)", "electronic energy, and free energy at 200, 300 and 400 °C with each gas at 1 bar, in eV": {"rev-vdW-DF2": [-2.34, -4.24, -4.49, -4.74], "r²SCAN+rVV10": [-2.04, -3.94, -4.19, -4.45], "optB88-vdW": [-2.19, -4.09, -4.34, -4.6], "RPBE": [-0.49, -2.38, -2.64, -2.89]}, "agreement": "The functionals agree on the sign at 300 °C, where they differ by up to 1.85 eV, or 47% of its mean size."}, "SiH4": {"reaction": "TiSi(s) + SiH4(g) → TiSi2(s) + 2 H2(g)", "electronic energy, and free energy at 200, 300 and 400 °C with each gas at 1 bar, in eV": {"rev-vdW-DF2": [-0.32, -0.86, -0.96, -1.06], "r²SCAN+rVV10": [-0.2, -0.74, -0.84, -0.94], "optB88-vdW": [-0.1, -0.64, -0.74, -0.84], "RPBE": [-0.08, -0.61, -0.71, -0.82]}, "agreement": "The functionals agree on the sign at 300 °C, where they differ by up to 0.25 eV, or 31% of its mean size."}}, "decomposition_in_the_gas": {"method": "Single points in Gaussian bases in our DFT code, on PBE0-D3(BJ) structures, for the single steps that a search with the learned potential OrbMol-v2 found likeliest. Saddles have transition-state theory's rates, and bonds that break without one a ceiling, from rejoining at every collision. The rates are for 10 Pa of the vapour in 100 Pa of N2, and are forward ones alone, so less is lost where the products rejoin. Surfaces, chains and routes of several steps aren't counted, and can be far faster. Against 5 measured rates of silanes' and aluminium alkyls' eliminations at high pressure, the rates were off by a mean factor of 18.1 in ωB97M-V, 19.8 in PBE0-D3(BJ) and 86.0 in r²SCAN-D4. As free-energy barriers, in ωB97M-V, 8 differences between them of over 0.2 eV (0.68 on average) were 29% off, and 100% had the right sign. So ωB97M-V missed our pass mark (tenfold, with differences under 50% off and 85% right in sign). No transition metal's rate was checked, nor the slowing at low pressure. These rates aren't in the simulation.", "TiCpCl3": {"fastest_at_400_°C": "TiCpCl3 → TiCl3 + Cp", "doubts": ["Some of these results are doubtful; see the notes after them."], "log10 of a ceiling on the calculated channels' forward rate per second at 200, 300 and 400 °C": {"ωB97M-V": [-12.3, -6.8, -3.0], "PBE0-D3(BJ)": [-13.6, -7.9, -3.9], "r²SCAN-D4": [-15.0, -9.1, -4.9], "ωB97M(2)": [-17.0, -10.7, -6.3], "CCSD(T)": [-16.8, -10.5, -6.1]}, "notes_on_the_results": {"doubts": ["ωB97M-V's energy of TiCpCl3 → TiCl3 + Cp is 40 kJ/mol below CCSD(T)'s 346 (both electronic), so the main value is unsure."]}}, "SiH4": {"fastest_at_400_°C": "SiH4 → SiH2 + H2", "doubts": ["This molecule is one of the check's. At 837 °C and high pressure, ωB97M-V's rate for single molecules is 7.4 times too slow."], "log10 of the calculated channels' forward rate per second at 200, 300 and 400 °C": {"ωB97M-V": [-13.9, -9.4, -6.3], "PBE0-D3(BJ)": [-14.8, -10.2, -6.9], "r²SCAN-D4": [-15.2, -10.5, -7.2], "ωB97M(2)": [-14.9, -10.2, -7.0], "CCSD(T)": [-14.4, -9.8, -6.7]}}}}, "simulated_growth": {"about": "Simulated every 25 °C. Growth is the metal's atoms a nm² in the last cycle, and counts from 0.15. It's unlimited, as in chemical vapour deposition, if it's over 30 or if a dose of the precursor by itself still deposits over a quarter as much after 200 to 1,900 s of it, on the shared steps, which lack any traps or routes that this cycle's add. That deposit may then still be changing, by tenfold or more. What one reactant deposits otherwise is named at about that share, and etching is a net loss of the metal. Such rates assume an endless supply of gas. Self-limited growth needn't be saturated, since the cycle may clear the residues that stop a reactant by itself. A window is where growth is self-limited, the metal's share of the deposit is within 9 at.% of the film's, the precursor doesn't go on depositing with its residues, and no foreign solid is named. One is named only if it's favoured at the end of every dose (in unlimited growth, of the precursor's), among the elements and the incomplete set of compounds, nearly all binary, that were calculated. The face also has to hold over one atom a nm² of each of its foreign elements, even if only in whole ligands, so a solid may be favoured within a window too. Of several, the one that gains most for each of its atoms is named, though another may be more stable. All four functionals put every checked deposition from a halide, a carbonyl or RuO4 too far uphill, by about half of its enthalpy's mean size, so a lack of growth, or etching, may be false even where they agree.", "doubt": "The precursor's carbon has no sink in the model's main runs, so any that stays shuts the face, and limits the growth by assumption. A lack of deposition by the precursor alone, or a window's upper end, is therefore no sign that it's stable. In the other limit, if its carbon can also become graphite with no barrier, which may be too easy, the precursor alone first goes on depositing at 350 °C in rev-vdW-DF2. Only bare C atoms and chains become graphite, so any other fragments can jam the face, and delay that by over 100 K. ", "rev-vdW-DF2": {"outcomes": {"50 °C": "no growth of TiSi", "75 to 500 °C": "no growth of TiSi, with solid SiC favoured", "525 to 650 °C": "self-limited growth, off the film's composition, with solid SiC favoured"}, "°C": [100, 150, 200, 250, 300, 350, 400], "Ti in a cycle": [0, 0, 0, 0, 0, 0, 0.0091], "Si in a cycle": [0, 0, 0, 0.0057, 0, 0, 0.018], "Ti from the precursor alone, with no sink for its carbon": [0, 0, 0, 0, 0, 0, 0], "Ti from the precursor alone, if its residues can form solids, and its carbon graphite, with no barrier": [0, 0, 0, 0, 0.037, 0.47, 1.5], "still_changing_in_the_last_cycle": "275 °C", "C left in broken ligands by its first dose": [0, 0.08, 1.9, 6.8, 8.7, 14, 16], "at_400_°C_where_the_cycles_give_no_growth": {"left_on_each_nm2": {"Si*": 15, "C2*": 3.8, "CHCHCHC*": 0.2, "CHCHC*": 0.16}}}, "r²SCAN+rVV10": {"outcomes": {"50 °C": "no growth of TiSi", "75 to 625 °C": "no growth of TiSi, with solid SiC favoured", "650 °C": "self-limited growth, off the film's composition, with solid SiC favoured"}, "°C": [100, 150, 200, 250, 300, 350, 400], "Ti in a cycle": [0, 0, 0, 0, 0, 0, 0], "Si in a cycle": [0, 0, 0, 0, 0, 0, 0], "Ti from the precursor alone, with no sink for its carbon": [0, 0, 0, 0, 0.0075, 0, 0], "Ti from the precursor alone, if its residues can form solids, and its carbon graphite, with no barrier": [0, 0, 0, 0, 0, 0.081, 0.84], "C left in broken ligands by its first dose": [0.054, 0.37, 3.9, 6.7, 7.2, 9.2, 14], "at_400_°C_where_the_cycles_give_no_growth": {"left_on_each_nm2": {"Si*": 15, "C2*": 3.1, "CHCHCHC*": 0.79, "CHCHC*": 0.33}, "most_limiting_step": "C2H2* → C2H2(g), in the dose and purge of SiH4. Its barrier on the bare face is 2.73 eV. Made ten times faster both ways, it raises the growth a few cycles later from 0.0018 to 0.0042, the most of 24 tried that pile up no residue. Over the last 20 of 200 more cycles the mean growth is 0.0046 with that haste, and 0.0019 without."}}, "optB88-vdW": {"outcomes": {"50 °C": "no growth of TiSi", "75 to 500 °C": "no growth of TiSi, with solid SiC favoured", "525 to 650 °C": "self-limited growth, off the film's composition, with solid SiC favoured"}, "°C": [100, 150, 200, 250, 300, 350, 400], "Ti in a cycle": [0, 0, 0, 0, 0, 0, 0.01], "Si in a cycle": [0, 0, 0, 0, 0, 0.0072, 0.021], "Ti from the precursor alone, with no sink for its carbon": [0, 0, 0, 0, 0.023, 0, 0.0075], "Ti from the precursor alone, if its residues can form solids, and its carbon graphite, with no barrier": [0, 0, 0, 0, 0.023, 0.29, 1.5], "still_changing_in_the_last_cycle": "275 °C", "C left in broken ligands by its first dose": [0, 0.12, 2.3, 6.8, 7.7, 11, 15], "at_400_°C_where_the_cycles_give_no_growth": {"left_on_each_nm2": {"Si*": 15, "C2*": 4.0, "CHCHC*": 0.09, "CHCHCHC*": 0.081}}}, "RPBE": {"outcomes": {"50 to 100 °C": "no growth of TiSi", "125 to 275 °C": "no growth of TiSi, with solid SiC favoured", "300 °C": "no growth of TiSi, with solid C favoured", "325 to 500 °C": "no growth of TiSi", "525 to 650 °C": "self-limited growth, off the film's composition"}, "°C": [100, 150, 200, 250, 300, 350, 400], "Ti in a cycle": [0, 0, 0, 0, 0.0051, 0.014, 0.022], "Si in a cycle": [0, 0, 0, 0, 0.01, 0.028, 0.045], "Ti from the precursor alone, with no sink for its carbon": [0, 0, 0, 0, 0, 0.014, 0.0083], "Ti from the precursor alone, if its residues can form solids, and its carbon graphite, with no barrier": [0, 0, 0, 0, 0, 0.018, 0.024], "C left in broken ligands by its first dose": [0, 0, 0, 0.02, 0.17, 0.34, 0.42], "at_400_°C_where_the_cycles_give_no_growth": {"left_on_each_nm2": {"Si*": 14, "C2*": 0.2}, "most_limiting_step": "TiCl3* + Cl* → TiCl4*, in the dose and purge of TiCpCl3. Its barrier on the bare face is 0.58 eV. Made ten times faster both ways, it raises the growth a few cycles later from 0.022 to 0.079, the most of 24 tried that pile up no residue. Over the last 20 of 200 more cycles the mean growth is 0.079 with that haste, and 0.022 without."}}, "rev-vdW-DF2, if every adsorbate crowds every other": {"50 to 100 °C": "no growth of TiSi", "125 to 300 °C": "no growth of TiSi, with solid SiC favoured", "325 to 400 °C": "no growth of TiSi, with solid C favoured", "425 to 550 °C": "no growth of TiSi", "575 to 650 °C": "no growth of TiSi; the precursor by itself deposits more if its residues can form TiC"}, "rev-vdW-DF2, if a metal atom can join or leave the film with one halogen, as at a kink": {"50 °C": "no growth of TiSi", "75 to 500 °C": "no growth of TiSi, with solid SiC favoured", "525 to 650 °C": "self-limited growth, off the film's composition, with solid SiC favoured"}}, "one_simulated_cycle": {"about": "Cycle 8 of rev-vdW-DF2's simulation at 525 °C, on each nm². Only the largest amounts are given.", "doses": [{"dose": "TiCpCl3", "gases_given_off_less_taken_up": {"C2H2(g)": 0.5, "SiCl2(g)": 0.26, "TiCpCl3(g)": -0.21, "H2(g)": 0.028, "TiCl4(g)": 0.028}, "left_after_its_purge": {"Si*": 15, "C2*": 4.1}, "change_in_solids": {"TiSi2(s)": 0.18}}, {"dose": "SiH4", "gases_given_off_less_taken_up": {"H2(g)": 1.2, "SiH4(g)": -0.63, "C2H2(g)": 0.029}, "left_after_its_purge": {"Si*": 15, "C2*": 4.1}, "change_in_solids": {}}]}, "simulated_window_up_to_400_°C": {"rev-vdW-DF2": "none", "r²SCAN+rVV10": "none", "optB88-vdW": "none", "RPBE": "none", "agreement": "No functional has one.", "rev-vdW-DF2, if every adsorbate crowds every other": "none", "rev-vdW-DF2, if a metal atom can join or leave the film with one halogen, as at a kink": "none"}}